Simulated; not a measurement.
{"formula": "TiNbGaAl", "space_group": "Pmmm", "property": "Bader charges", "method": {"name": "r²SCAN, with Bader's analysis of the density", "program": "our DFT code", "known_error": "In our tests on over 100 crystals, our DFT code's and VASP's mean charges of an element differed by 0.01 e in the median, and by about 0.3 e at most, in perchlorates, where our DFT code's match a calculation with all the electrons."}, "notes": ["A Bader charge is not an oxidation state: in a salt it's usually smaller, and in an alloy it also counts how the atoms share the space.", "Our own script averages the atoms' charges, and gives any maximum of the density on a bond between two like atoms of a non-metal or metalloid to those atoms.", "Electrons between the atoms, as in an electride, count as an atom's unless the density has a maximum there."], "values": {"mean_charges_e": {"Ti": 1.06, "Nb": 0.01, "Ga": -1.17, "Al": 0.09}, "mean_basin_volumes_Å3": {"Ti": 11.2, "Nb": 18.5, "Ga": 19.8, "Al": 14.5}}, "structure": {"cell": {"a": 3.9, "b": 4.014, "c": 4.089}, "sites": [["Ti", "1a", 0, 0, 0], ["Nb", "1f", 0.5, 0.5, 0], ["Ga", "1d", 0.5, 0, 0.5], ["Al", "1g", 0, 0.5, 0.5]], "relaxed_in": "r²SCAN", "starting_structure": "a calculated one from the Alexandria database"}, "ground_state": {"method": "r²SCAN", "program": "our DFT code", "energy_above_hull_meV_per_atom": 44, "magnetic_order": "none"}, "run_times": {"this_property": ["Our DFT code, r²SCAN single point with Bader charges (4 atoms, 3,168 k-points): 25 s on 4 vCPUs (AMD EPYC)."]}}